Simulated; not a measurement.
{"formula": "CsZnScS3", "space_group": "Cmcm", "property": "electric field gradients and quadrupole couplings", "method": {"name": "r²SCAN+rVV10", "program": "dft", "known_error": "In our tests on 74 crystals, 83 quadrupole couplings of various elements lay typically 10% from the measured ones, and within 25% four times in five, though small ones can be far off."}, "notes": ["The gradients are for atoms at rest. Vzz is the tensor's principal value of largest size. A coupling is the size of eQVzz/h, for the isotope's tabulated quadrupole moment Q (Stone, IAEA, INDC(NDS)-0833, 2021). A site's number counts its element's sites in the structure's order.", "The remaining notes are on the crystal's structure and ground state.", "The gap in r²SCAN+rVV10 is typically 20 to 30% too narrow, by our tests."], "structure": {"cell": {"a": 3.83, "b": 15.29, "c": 10.073}, "sites": [["Cs", "4c", 0, 0.2593, 0.25], ["Zn", "4c", 0, 0.5396, 0.25], ["Sc", "4a", 0, 0, 0], ["S", "4c", 0, 0.949, 0.25], ["S", "8f", 0, 0.3888, 0.5507]], "relaxed_in": "r²SCAN+rVV10", "starting_structure": "a calculated one, made by putting other elements into a structure from the Materials Project or the Crystallography Open Database and relaxing it with the learned potential PET-OMat"}, "values": {"sites": {"Cs": {"Vzz_1e21_V_per_m2": 8.75, "asymmetry": 0.41, "isotope": "133Cs", "quadrupole_coupling_size_MHz": 0.725, "highest_NQR_line_MHz": 0.153}, "Zn": {"Vzz_1e21_V_per_m2": -3.6, "asymmetry": 0.01, "isotope": "67Zn", "quadrupole_coupling_size_MHz": 10.6, "highest_NQR_line_MHz": 3.18}, "Sc": {"Vzz_1e21_V_per_m2": 2.07, "asymmetry": 0.27, "Vzz_axis": "towards a neighbouring S", "isotope": "45Sc", "quadrupole_coupling_size_MHz": 11.0, "highest_NQR_line_MHz": 2.34}, "S1": {"Vzz_1e21_V_per_m2": 3.6, "asymmetry": 0.14, "isotope": "33S", "quadrupole_coupling_size_MHz": 6.04, "highest_NQR_line_MHz": 3.03}, "S2": {"Vzz_1e21_V_per_m2": 5.41, "asymmetry": 0.2, "isotope": "33S", "quadrupole_coupling_size_MHz": 9.09, "highest_NQR_line_MHz": 4.57}}}, "ground_state": {"method": "r²SCAN+rVV10", "program": "dft", "energy_above_hull_meV_per_atom": 0, "magnetic_order": "none"}, "run_times": {"this_property": ["r²SCAN+rVV10 single point with electric field gradients (12 atoms, 144 k-points): 32 s on 4 vCPUs (Intel Xeon)."]}}